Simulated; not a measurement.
{"formula": "Sr3NiRhO6", "space_group": "R-3c", "property": "vacancy", "of": {"defect": "Rh vacancy", "charge": 0}, "method": {"name": "r²SCAN+U (U = 2.4 eV on Ni) supercell, relaxed in a fixed cell", "program": "dft", "known_error": ""}, "notes": ["Only the neutral defect was calculated, though in a crystal with a gap a charged one may cost less.", "The remaining notes are on the crystal's structure and ground state.", "r²SCAN+U can choose the wrong magnetic order, or give one to a crystal that really has none."], "caution": "The crystal's structure or ground state is in some doubt; see the notes after the results.", "structure": {"cell": {"a": 9.592, "c": 11.057}, "sites": [["Sr", "18e", 0.3657, 0, 0.25], ["Ni", "6a", 0, 0, 0.25], ["Rh", "6b", 0, 0, 0], ["O", "36f", 0.0259, 0.174, 0.3863]], "relaxed_in": "r²SCAN+U (U = 2.4 eV on Ni)", "starting_structure": "a calculated one from the Materials Project"}, "values": {"formation_energy_with_its_atom_put_in_its_element_eV": null, "element_as": null, "change_of_net_moment_muB": null}, "ground_state": {"method": "r²SCAN+U", "program": "dft", "energy_above_hull_meV_per_atom": 3, "magnetic_order": "ferrimagnetic", "kind_of_order_is_decided_in_this_method": false}, "notes_on_the_results": {"notes": ["Its energy isn't settled. The electrons or holes that it frees crowd the bands of so small a supercell, which can make its energy far too high. It changes the moments of atoms over 5.2 Å away by up to 0.6 μB, so the supercell has left the crystal's magnetic state. In a supercell of 66 atoms that repeats every 9.6 Å, the calculation gave 3.95 eV for the vacancy, against fcc Rh (space group Fm-3m). That is after 1.14 eV was taken off, by an estimate, for electrons or holes that crowd the bands. The vacancy is set against the supercell relaxed without it, which lies 0.02 eV above the undistorted crystal. The cell's net moment changed by −2.84 μB. A lone vacancy's energy in this crystal may be very different, so nothing here counts as a value. A learned potential (PET-OMat) gave DFT its first guess. Seven further starting structures for DFT had a new bond between two of the vacancy's anions, or one anion moved into the empty site. Those gave no clearly lower form.", "The remaining notes are on the crystal's structure and ground state.", "The magnetic order is undecided, since the lowest states are too close to rank with confidence.", "In its magnetic order, a distortion strains the crystal by up to 0.8% and shifts atoms by up to 0.04 Å, which is averaged out in the structure that is given.", "The crystal has moments on Rh, which has no U, and in our tests on such compounds so narrow a gap in r²SCAN+U was typically a seventh of HSE06's.", "The ground state leaves out spin–orbit coupling, which is strong on Rh, and can change or remove the moments, and with them the order and any gap."]}, "run_times": {"this_property": ["The learned potential PET-OMat, relaxations of a supercell with a vacancy (65 atoms, 1 defect position): 69 s on 16 vCPUs (Intel Xeon).", "r²SCAN+U relaxation in a fixed cell, 10 runs (18 k-points, spin-polarised): from 90 s (65 atoms, 5 steps) to 9.3 min (65 atoms, 24 steps) on 16 vCPUs (AMD EPYC), summing to 55 min.", "r²SCAN+U single point, 5 runs (spin-polarised): from 15 s (22 atoms, 54 k-points) to 7.7 min (65 atoms, 180 k-points) on 16 vCPUs (AMD EPYC), summing to 17 min.", "Together these used 20 vCPU-hours.", "Its runs, timed or not, include those on the perfect crystal, but not any shared ones behind its element's energy."]}}